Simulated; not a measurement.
{"material": "amorphous Ba₀.₅La₀.₅O₀.₇₆N₀.₃₃ on GaSb", "family": "amorphous insulators on silicon, germanium and other cubic channels", "design": {"channel": "GaSb", "host": "Ba", "guest": "La", "share": 0.5, "nitrogen": 0.3}, "what": "one cell of amorphous Ba₀.₅La₀.₅O₀.₇₆N₀.₃₃", "formula": "Ba22La22N14O34", "method": "Quenched from the melt with the learned potential PET-MAD, which also gave the vibrations, and relaxed with its cell in r²SCAN (our DFT code). The gap with vibrations is from one snapshot, so its difference from the gap at rest is noisy. A gap is at Γ. It passes over one filled level for every 20 anions, and up to as many empty ones that are spread over fewer than ten atoms. The optical permittivity is from r²SCAN in VASP.", "check_against_measurements": {"summary": "This method failed its check, against internal photoemission from one group on 12 channels and photoemission from seven groups on silicon. Between channels, a change in the insulator's conduction edge over the channel's valence edge was 0.68 eV off (root mean square), where 0.5 was allowed and predicting no change gives 0.70. A change of insulator was 0.69 eV off for electrons, against 0.64, and 0.87 for holes, against 0.92. Without silica, both were about twice as far off as predicting no change. Against internal photoemission, the conduction edges of insulators other than silica lay 0.5 eV too low on silicon, on average, and 0.5 eV too high on germanium. Barriers for holes were 0.7 eV too high on average, and Al₂O₃'s and HfO₂'s on silicon 0.9 to 2.3 eV too high. Nine of the alloy channels weren't compared, SiGe among them. The channel's gap, which the barrier for electrons subtracts, is unchecked, as are the density, the permittivity and the bonds.", "properties": {}}, "caveats": ["By our own rule, a cell is partly crystallised if its cations' strongest Bragg peak is over half a perfect crystal's. Glassy ones have 0.15 to 0.4 of it, and some lie between.", "The hybrid's gaps of these glasses can miss those of real films by about 2 eV either way. Silica's is 9.9 eV against a measured 8.9 (Afanas'ev and Stesmans, 2000)."], "quench_ps": 14.1, "partly_crystallised": false, "density_g_cm3": 5.278, "optical_permittivity_zz": 4.575, "gap_ev": {"r2scan": 1.099, "hse06": 1.707, "dielectric_dependent_pbe0": 2.218, "dielectric_dependent_pbe0_with_vibrations": 2.016}, "cations": {"Ba": {"anions_around": 4.773, "median_bond_angstrom": 2.701}, "La": {"anions_around": 5.136, "median_bond_angstrom": 2.424}}, "largest_force_left_ev_angstrom": 0.055, "structure_from_learned_potential": {"lattice_angstrom": [[12.871, 0.0, 0.0], [0.0, 12.871, 0.0], [0.0, 0.0, 12.871]], "sites_fractional": [["Ba", 0.8386, 0.6577, 0.3544], ["O", 0.2168, 0.5784, 0.5828], ["O", 0.755, 0.4732, 0.9632], ["Ba", 0.6022, 0.1142, 0.0175], ["La", 0.2535, 0.7444, 0.6767], ["O", 0.9119, 0.7362, 0.5144], ["Ba", 0.0987, 0.3477, 0.1749], ["N", 0.9164, 0.9454, 0.3255], ["La", 0.9652, 0.1526, 0.4556], ["N", 0.7807, 0.1387, 0.8807], ["La", 0.294, 0.6329, 0.4209], ["Ba", 0.5439, 0.393, 0.5312], ["La", 0.5733, 0.6285, 0.2316], ["O", 0.5477, 0.6997, 0.9131], ["La", 0.8476, 0.871, 0.17], ["Ba", 0.1137, 0.6368, 0.1852], ["N", 0.3172, 0.9198, 0.7134], ["La", 0.1921, 0.1813, 0.9248], ["Ba", 0.5179, 0.7959, 0.749], ["O", 0.4002, 0.7603, 0.5452], ["O", 0.4036, 0.9636, 0.3222], ["Ba", 0.3417, 0.4791, 0.7157], ["O", 0.1667, 0.0114, 0.8881], ["O", 0.9507, 0.7325, 0.1099], ["La", 0.7354, 0.3126, 0.8326], ["O", 0.0851, 0.8256, 0.6907], ["O", 0.8226, 0.0693, 0.602], ["Ba", 0.9469, 0.1677, 0.7271], ["La", 0.8429, 0.3691, 0.2862], ["La", 0.8358, 0.5828, 0.0834], ["Ba", 0.3722, 0.6433, 0.9995], ["La", 0.6761, 0.1507, 0.5436], ["N", 0.4691, 0.5568, 0.3791], ["O", 0.4623, 0.4903, 0.1217], ["Ba", 0.0818, 0.874, 0.0004], ["O", 0.9508, 0.4921, 0.1957], ["O", 0.7223, 0.7151, 0.1274], ["Ba", 0.9106, 0.7355, 0.6991], ["Ba", 0.0636, 0.405, 0.8364], ["La", 0.5694, 0.8999, 0.2935], ["O", 0.5127, 0.2497, 0.138], ["O", 0.8655, 0.4834, 0.4294], ["N", 0.2233, 0.4889, 0.3156], ["Ba", 0.4718, 0.1989, 0.7578], ["O", 0.2305, 0.7591, 0.0661], ["O", 0.6712, 0.9633, 0.1495], ["N", 0.0056, 0.3048, 0.5443], ["O", 0.8953, 0.3632, 0.7535], ["O", 0.3981, 0.3084, 0.6179], ["La", 0.6092, 0.8179, 0.0293], ["La", 0.3753, 0.4184, 0.2662], ["La", 0.2994, 0.8491, 0.2136], ["O", 0.2642, 0.3685, 0.88], ["O", 0.7849, 0.2567, 0.4309], ["N", 0.5578, 0.3408, 0.9103], ["O", 0.5743, 0.0488, 0.6589], ["O", 0.5729, 0.9472, 0.893], ["Ba", 0.0657, 0.857, 0.455], ["La", 0.1543, 0.9956, 0.7025], ["Ba", 0.6111, 0.5359, 0.833], ["Ba", 0.2047, 0.2433, 0.5717], ["La", 0.0517, 0.044, 0.2347], ["O", 0.7366, 0.8348, 0.7051], ["N", 0.9442, 0.0065, 0.0929], ["N", 0.4815, 0.7796, 0.1541], ["O", 0.0378, 0.2699, 0.9772], ["La", 0.6334, 0.3808, 0.0881], ["N", 0.646, 0.745, 0.3742], ["N", 0.6816, 0.3011, 0.6555], ["O", 0.7636, 0.258, 0.13], ["N", 0.1945, 0.7541, 0.3296], ["Ba", 0.41, 0.9643, 0.5306], ["Ba", 0.7776, 0.8917, 0.498], ["Ba", 0.3523, 0.9452, 0.9165], ["La", 0.7071, 0.9977, 0.7728], ["N", 0.1179, 0.0651, 0.526], ["O", 0.7184, 0.4979, 0.2086], ["O", 0.2855, 0.2989, 0.1523], ["O", 0.1438, 0.1956, 0.7555], ["N", 0.9742, 0.2111, 0.2676], ["O", 0.6432, 0.0268, 0.4073], ["Ba", 0.3636, 0.1233, 0.195], ["Ba", 0.7635, 0.1089, 0.2707], ["O", 0.3438, 0.6659, 0.8001], ["Ba", 0.0712, 0.4863, 0.4639], ["La", 0.8937, 0.1694, 0.0308], ["La", 0.396, 0.332, 0.0019], ["La", 0.5474, 0.666, 0.5059], ["O", 0.5372, 0.5506, 0.6468], ["La", 0.8403, 0.3788, 0.5761], ["O", 0.3751, 0.1452, 0.954], ["O", 0.2101, 0.9976, 0.144]]}, "structure_after_r2scan": {"lattice_angstrom": [[12.989, -0.35, -0.121], [-0.35, 12.943, -0.208], [-0.121, -0.208, 12.772]], "sites_fractional": [["Ba", 0.8407, 0.6531, 0.3534], ["O", 0.2214, 0.5852, 0.5631], ["O", 0.7483, 0.4711, 0.9644], ["Ba", 0.583, 0.1143, 0.0167], ["La", 0.2529, 0.758, 0.6515], ["O", 0.9063, 0.7511, 0.5094], ["Ba", 0.0962, 0.3497, 0.1711], ["N", 0.9149, 0.9541, 0.3247], ["La", 0.9637, 0.1587, 0.4628], ["N", 0.7836, 0.1368, 0.8757], ["La", 0.3007, 0.637, 0.4027], ["Ba", 0.5532, 0.4009, 0.5471], ["La", 0.5733, 0.6287, 0.2197], ["O", 0.5366, 0.6844, 0.9115], ["La", 0.8404, 0.8702, 0.172], ["Ba", 0.1112, 0.6331, 0.1799], ["N", 0.3137, 0.9363, 0.6914], ["La", 0.1859, 0.1315, 0.9695], ["Ba", 0.5249, 0.7694, 0.7415], ["O", 0.4173, 0.7622, 0.5349], ["O", 0.4031, 0.9691, 0.3148], ["Ba", 0.3425, 0.5021, 0.7005], ["O", 0.1591, 0.9805, 0.8826], ["O", 0.9449, 0.7309, 0.1214], ["La", 0.7421, 0.3124, 0.8409], ["O", 0.0887, 0.8293, 0.6648], ["O", 0.8238, 0.0828, 0.6021], ["Ba", 0.9509, 0.1638, 0.7413], ["La", 0.8443, 0.3694, 0.2934], ["La", 0.8315, 0.5789, 0.0885], ["Ba", 0.3546, 0.6309, 0.986], ["La", 0.6803, 0.16, 0.5517], ["N", 0.4731, 0.5559, 0.3695], ["O", 0.4622, 0.483, 0.1117], ["Ba", 0.0698, 0.8617, 0.0064], ["O", 0.9493, 0.4914, 0.2041], ["O", 0.7171, 0.7114, 0.1139], ["Ba", 0.9125, 0.7421, 0.6902], ["Ba", 0.0996, 0.3704, 0.8429], ["La", 0.5644, 0.9, 0.2942], ["O", 0.4996, 0.2619, 0.1655], ["O", 0.8745, 0.4869, 0.4414], ["N", 0.2306, 0.4879, 0.3002], ["Ba", 0.4558, 0.1875, 0.7612], ["O", 0.2211, 0.7544, 0.0574], ["O", 0.6676, 0.9605, 0.1532], ["N", 0.0203, 0.3077, 0.5603], ["O", 0.9087, 0.3568, 0.7731], ["O", 0.404, 0.3193, 0.6293], ["La", 0.6, 0.815, 0.0269], ["La", 0.3806, 0.4143, 0.2588], ["La", 0.2965, 0.8534, 0.2011], ["O", 0.2964, 0.4424, 0.8886], ["O", 0.7931, 0.2624, 0.4408], ["N", 0.5579, 0.3106, 0.9249], ["O", 0.5737, 0.0592, 0.6639], ["O", 0.5654, 0.9407, 0.8932], ["Ba", 0.0657, 0.8646, 0.4461], ["La", 0.1548, 0.0024, 0.6972], ["Ba", 0.5945, 0.5138, 0.8502], ["Ba", 0.2082, 0.2435, 0.5849], ["La", 0.0451, 0.0531, 0.2362], ["O", 0.746, 0.8401, 0.7022], ["N", 0.9406, 0.0056, 0.093], ["N", 0.477, 0.7804, 0.1548], ["O", 0.0442, 0.2456, 0.9849], ["La", 0.6292, 0.371, 0.0987], ["N", 0.6487, 0.7486, 0.3659], ["N", 0.6922, 0.3195, 0.6617], ["O", 0.7539, 0.251, 0.1331], ["N", 0.198, 0.7577, 0.3185], ["Ba", 0.4273, 0.9656, 0.5271], ["Ba", 0.7798, 0.9, 0.4962], ["Ba", 0.3476, 0.9166, 0.8919], ["La", 0.6979, 0.9953, 0.7756], ["N", 0.11, 0.0731, 0.5251], ["O", 0.7195, 0.501, 0.2136], ["O", 0.2704, 0.2829, 0.1293], ["O", 0.1656, 0.1922, 0.7829], ["N", 0.9709, 0.2198, 0.272], ["O", 0.6427, 0.03, 0.4146], ["Ba", 0.3601, 0.1263, 0.1997], ["Ba", 0.7641, 0.1093, 0.2758], ["O", 0.3328, 0.7076, 0.794], ["Ba", 0.0804, 0.4777, 0.453], ["La", 0.8853, 0.1644, 0.0337], ["La", 0.3877, 0.329, 0.9939], ["La", 0.5562, 0.6647, 0.4955], ["O", 0.5362, 0.567, 0.6601], ["La", 0.8583, 0.3838, 0.5918], ["O", 0.3699, 0.1332, 0.9622], ["O", 0.1984, 0.0059, 0.1277]]}, "run_times": ["r²SCAN and HSE06 on the channel's crystal in our DFT code (8 atoms): 64 s on 16 vCPUs (AMD EPYC).", "melt, quench and vibrations of the glass with PET-MAD, 6 runs (92 atoms): 828 to 2,123 s each on 4 vCPUs (AMD EPYC, Intel Xeon).", "r²SCAN relaxation of the glass in our DFT code, with no result: 1,116 s on 16 vCPUs (Intel Xeon).", "r²SCAN relaxation of the glass in our DFT code, 5 runs (92 atoms): 292 to 811 s each on 16 vCPUs (AMD EPYC, Intel Xeon).", "levels of the glass in our DFT code, once with HSE06 and twice with dielectric-dependent PBE0, 5 runs (92 atoms): 392 to 921 s each on 16 vCPUs (AMD EPYC, Intel Xeon).", "melt and quench of the insulator on the channel with PET-MAD, 10 runs (236 atoms): 572 to 1,207 s each on 16 vCPUs (AMD EPYC, Intel Xeon).", "r²SCAN relaxation of the stack in our DFT code, 10 runs (236 atoms): 625 to 1,479 s each on 16 vCPUs (AMD EPYC, Intel Xeon)."]}